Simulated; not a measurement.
{"formula": "Y2CuAl3", "space_group": "P3m1", "property": "relaxed structure and formation energy", "method": {"name": "r²SCAN", "program": "dft", "known_error": "On alloys and other crystals with few anions or none in our tests, it missed measured formation enthalpies by 0.05 eV per atom and volumes by 1.5% on average. Its competing phases and elements may have used any of our builds. Put on one zero, their energies agreed within 0.13 meV per atom in nine of ten, but about one magnetic run in fifty ended in another state."}, "notes": ["A learned potential took the relaxation's first steps, and DFT finished it. No distortion of lower symmetry was looked for, except any that an order of spins or orbitals brings, so the crystal may be unstable against one.", "The hull is built from a list of measured and predicted phases of these elements, in the same method. Most of those were relaxed by a learned potential and then loosely by DFT, which in a few left the potential's cell as it was.", "In our tests the cohesive energies of 22 transition metals missed by 0.4 eV per atom on average, and a compound carries its elements' errors in proportion.", "The states at the Fermi level are averaged over about 0.1 eV.", "A label such as Y1 counts that element's sites, in the structure's order.", "The formation energy is relative to hcp Y (ferromagnetic in r²SCAN, unlike the real metal; the moments lower that metal by about 40 meV per Y atom), fcc Cu and fcc Al."], "caution": "Some of these results are doubtful; see the notes after them.", "structure": {"cell": {"a": 4.446, "c": 7.227}, "sites": [["Y", "1a", 0, 0, 0], ["Y", "1a", 0, 0, 0.4736], ["Cu", "1b", "1/3", "2/3", 0.198], ["Al", "1b", "1/3", "2/3", 0.7719], ["Al", "1c", "2/3", "1/3", 0.2496], ["Al", "1c", "2/3", "1/3", 0.7029]], "relaxed_in": "r²SCAN", "before_relaxation": {"source": "a guess, made by putting other elements into another crystal's structure, and relaxing or resizing it with learned potentials", "space_group": "P3m1", "cell": {"a": 4.468, "c": 7.129}, "sites": [["Y", "1a", 0, 0, 0], ["Y", "1a", 0, 0, 0.4773], ["Cu", "1b", "1/3", "2/3", 0.2062], ["Al", "1b", "1/3", "2/3", 0.7691], ["Al", "1c", "2/3", "1/3", 0.247], ["Al", "1c", "2/3", "1/3", 0.7149]]}}, "values": {"formation_energy_eV_per_atom": -0.476, "energy_above_hull_meV_per_atom": 56, "cohesive_energy_eV_per_atom": 4.29, "band_gap_eV": 0.0, "states_at_fermi_level_per_eV_per_atom": 0.37, "unenhanced_sommerfeld_coefficient_mJ_per_K2_per_mol_of_atoms": 0.87, "density_g_per_cm3": 4.33, "volume_Å3_per_atom": 20.62, "magnetic_order": "none", "dimensions_of_bonding": 3, "is_polar": true, "nearest_neighbours_Å": {"Cu–Al": 2.59, "Al–Al": 2.61, "Y–Cu": 2.94, "Y–Al": 3.03}, "neighbours": {"Y1": "3 Cu at 2.94 Å, 9 Al (3 at 3.05, 3 at 3.14 and 3 at 3.35 Å) and 1 Y at 3.42 Å", "Y2": "9 Al (3 at 3.03, 3 at 3.06 and 3 at 3.35 Å), 3 Cu at 3.25 Å and 1 Y at 3.42 Å", "Cu": "4 Al (3 at 2.59 and 1 at 3.08 Å) and 6 Y (3 at 2.94 and 3 at 3.25 Å)", "Al1": "3 Al at 2.61 Å, 6 Y (3 at 3.05 and 3 at 3.35 Å) and 1 Cu at 3.08 Å", "Al2": "3 Cu at 2.59 Å, 6 Y (3 at 3.03 and 3 at 3.14 Å) and 1 Al at 3.28 Å", "Al3": "4 Al (3 at 2.61 and 1 at 3.28 Å) and 6 Y (3 at 3.06 and 3 at 3.35 Å)"}, "lowest_mixture_of_other_formulas": [{"formula": "YAl2", "space_group": "Fd-3m", "share_of_atoms": 0.5, "formation_energy_eV_per_atom": -0.581, "structure_is_from": "the Materials Project"}, {"formula": "YCuAl", "space_group": "P-62m", "share_of_atoms": 0.5, "formation_energy_eV_per_atom": -0.483, "structure_is_from": "the Materials Project"}], "energy_above_that_mixture_meV_per_atom": 56}, "notes_on_the_results": {"notes": ["Another structure of this formula, one from Alexandria in space group Cm, lies 24 meV per atom below the crystal. That structure has a formation energy of −0.500 eV per atom and 20.3 Å³ per atom, and is listed with 6 atoms in its primitive cell. On its own mesh of k-points, that structure's gap is zero in r²SCAN.", "The relaxed crystal is itself among the listed phases, one built by analogy with a form of Y₂CuGa₃.", "No lower state came from starting with parallel or opposed spins."]}, "run_times": {"relaxation_and_ground_state": ["The learned potential PET-MAD, first guess at the structure, which DFT may not use (6 atoms): 13 s on 4 vCPUs (Intel Xeon).", "r²SCAN single point, 9 runs: from 8 s (6 atoms, 288 k-points, light settings) to 25 s (12 atoms, 144 k-points, spin-polarised, light settings) on 4 vCPUs (Intel Xeon), summing to 2.4 min.", "r²SCAN single point, 2 runs (12 atoms, 144 k-points, spin-polarised, light settings): 13 to 14 s each on 16 vCPUs (Intel Xeon).", "r²SCAN relaxation (6 atoms, 450 k-points, 6 steps): 24 s on 4 vCPUs (Intel Xeon).", "r²SCAN single point with band energies (6 atoms, 450 k-points, bands at 237 k-points): 27 s on 4 vCPUs (Intel Xeon).", "Together these used 21 vCPU-minutes."]}}